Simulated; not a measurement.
{"formula": "SrRh4Sn2", "space_group": "P4_2/mnm", "property": "orbital make-up of the electronic states", "method": {"name": "r²SCAN, with Löwdin's projections of the states", "program": "our DFT code", "known_error": "In our tests on 61 crystals, our DFT code and VASP agreed within 0.05 eV on a centre and 1 point on a share nine times in ten, but another choice of orbitals often changes a share by 10 to 60% of itself, and typically moves a centre by 0.1 eV, or by 0.3 for an early metal's d and 0.7 for a metal's p."}, "notes": ["Our DFT code projects the states on free atoms' orbitals, made orthogonal by Löwdin's method, and our own script averages over energy, so counts and shares are approximate.", "A shell's centre is the mean energy of the middle 80% of its filled states, over all its element's atoms, and its marks are the means around their 10% and 90% points. Its count includes its share of the bonds, so a formally empty shell has one too.", "Energies are from the Fermi level, and states are counted down to −12 eV, or −17 for Sn 5s and Sn 5p. A shell may have gaps between its marks, so its centre is a mean and needn't be a level. Weight in a distant band can pull a mark far out, and the centre too.", "Densities of states are of both spins, and are converged to about 5%, except beside narrow peaks and in dips. Those at the Fermi level are averaged over about 0.1 eV, so beside a steep edge they take in its tail.", "The rest of the states lies in shells that aren't named, such as most elements' outer s, or in no orbital, as between the atoms. Most metals' empty p shells aren't projected on, so their neighbours' counts and shares take in part of that weight.", "The empty d shell of Sr is projected on for the shares, and not for the counts.", "The d shell of Sr is wide enough to take in part of the neighbours' states, so its weight at the Fermi level can be too high.", "These states are calculated without spin–orbit coupling, which would split Sn 5p."], "values": {"filled_shells": {"Rh 4d": {"electrons_per_atom": 8.4, "centre_eV": -2.39, "lower_mark_eV": -4.4, "upper_mark_eV": -0.7}, "Sn 5s": {"electrons_per_atom": 1.4, "centre_eV": -7.95, "lower_mark_eV": -8.8, "upper_mark_eV": -3.8}, "Sn 5p": {"electrons_per_atom": 2.8, "centre_eV": -3.07, "lower_mark_eV": -4.9, "upper_mark_eV": -0.9}}, "states_at_the_fermi_level_per_eV_per_atom": 0.45, "mean_states_per_eV_per_atom_in_ranges_from_the_fermi_level": {"−1.5 to 0 eV": 1.12, "−0.3 to 0 eV": 0.62, "0 to 0.3 eV": 0.42, "0 to 1.5 eV": 0.57}, "shares_at_the_fermi_level_percent": {"Rh 4d": 68, "Sn 5p": 15, "Sr 4d": 5, "Sn 5s": 2, "the rest": 10}, "states_at_the_fermi_level_per_eV_per_atom_of_its_element": {"Sr 4d": 0.17, "Rh 4d": 0.53, "Sn 5s": 0.039, "Sn 5p": 0.23}}, "structure": {"cell": {"a": 8.138, "c": 4.043}, "sites": [["Sr", "2a", 0, 0, 0], ["Rh", "8i", 0.1436, 0.576, 0], ["Sn", "4f", 0.2735, 0.2735, 0]], "relaxed_in": "r²SCAN", "starting_structure": "a calculated one from the Alexandria database"}, "ground_state": {"method": "r²SCAN", "program": "our DFT code", "energy_above_hull_meV_per_atom": 53, "magnetic_order": "none"}, "notes_on_the_results": {"notes": ["Within 1.5 eV of the Fermi level the density of states, per eV and atom and averaged over about 0.1 eV, is highest (1.48) at −1.10 eV. Within 1.5 eV of the Fermi level it is lowest (0.40) at +0.10 eV."]}, "run_times": {"this_property": ["Our DFT code, r²SCAN single point with density of states, 2 runs (14 atoms, 225 k-points, 1,024-point k-mesh for the density of states): 64 to 67 s each on 16 vCPUs (Intel Xeon).", "Of these, the runs added for the analysis of the shells (methods run: r²SCAN) used 18 vCPU-minutes.", "Of these, the runs added for the analysis of the Fermi level (methods run: r²SCAN) used 17 vCPU-minutes.", "A calculation may also rest on runs that weren't added for it."]}}